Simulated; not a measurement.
{"formula": "MnO", "space_group": "Fm-3m", "property": "the elastic constants, and the bulk, shear and Young's moduli, in a hybrid", "method": {"name": "small strains in a hybrid, starting from the crystal as relaxed in B3LYP", "program": "dft", "run_in": "B3LYP", "as_run": ["The DFT code strained the relaxed crystal in B3LYP. Its stresses aren't corrected for its coarse k-mesh, since r²SCAN may not hold this insulator's state."], "in_general": "The crystal is strained slightly along each independent direction, in the hybrid that relaxed it and its own magnetic order. Each cell's atoms are relaxed on a coarse k-mesh, and r²SCAN's change of stress on a fine one corrects for that, except in a magnetic or correlated insulator, or where a strain nearly closes r²SCAN's gap. The moduli are Hill's means at 0 K. The DFT code relaxes the crystal and each strained cell's atoms, and gives the stresses. Our own scripts combine them and fit the constants."}, "caution": "Some of these results are doubtful; see the notes after them.", "structure": {"cell": {"a": 4.467}, "sites": [["Mn", "4a", 0, 0, 0], ["O", "4b", 0.5, 0.5, 0.5]], "relaxed_in": "B3LYP", "starting_structure": "a measured one from the Crystallography Open Database"}, "values": {"bulk_modulus_in_GPa": 152, "shear_modulus_in_GPa": 61, "Young's_modulus_in_GPa": 161}, "notes_on_the_results": {"notes": ["The DFT code strained the relaxed crystal in B3LYP. Its stresses aren't corrected for its coarse k-mesh, since r²SCAN may not hold this insulator's state.", "Elastic constants in GPa (atoms relaxed under strains of about 1%, averaged over magnetic domains): C₁₁ = 206, C₁₂ = 126, C₄₄ = 80.7.", "A polycrystal, by Hill's mean: bulk modulus 152 GPa, shear modulus 61.0 GPa, Young's modulus 161 GPa, Poisson's ratio 0.32."]}, "run_times": {"this_calculation": ["B3LYP relaxation in a fixed cell for the elastic constants, 5 runs (4 atoms, 108 k-points, spin-polarised, 1 step): 10 to 19 s each on 16 vCPUs, summing to 72 s."]}}